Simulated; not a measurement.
{"formula": "CaCuSb", "space_group": "P6_3/mmc", "property": "Seebeck coefficient against doping and temperature", "of": {"carriers": "holes"}, "method": {"name": "Boltzmann equation at a constant relaxation time, on HSE06's bands with spin–orbit coupling, as our own script fitted them to its levels and r²SCAN's", "program": "The DFT code and BoltzTraP2 26.3.1", "known_error": "In our tests on five undoped semimetals at 300 K, it had the wrong sign in two, and missed the measured coefficients by 8 to 79 μV/K, while it gave another, Fe₂VAl, a false gap of about 1 eV. In later tests with the DFT code on ScAs and WSi₂, whose bands overlap by over 1 eV, it had the right signs, and missed their small coefficients by up to 7 μV/K. Our only test on a doped crystal whose bands overlap by over 0.1 eV in r²SCAN was Cu₃SbSe₄, which is really a semiconductor, and there it missed measured coefficients by up to 370 μV/K."}, "notes": ["BoltzTraP2 interpolated the bands from 283 k-points that symmetry leaves distinct, and misses further points near the edges by about 3 meV.", "Each mass is that of one parabolic band with as many holes and the same conductivity or Seebeck coefficient. Those are of the holes alone, and count the undoped crystal's own among them.", "The values without an axis are for grains of all orientations side by side.", "While one sign of carrier conducts, the coefficient depends on how the relaxation time changes with energy, and not on its length. The second set of values has scattering in proportion to the density of states, which in doped crystals missed measurements by more, nearly always falling short, and sometimes had the wrong sign.", "Doping only moves the Fermi level in the static crystal's bands, which is crude at 10²¹ per cm³. Phonon drag and polarons are left out, and whether the crystal can be so doped or so heated isn't calculated."], "caution": "Some of these results are doubtful; see the notes after them.", "values": {"net_doping_per_cm3": [1e+18, 1e+19, 1e+20, 1e+21], "seebeck_coefficient_microvolt_per_K": {"300 K": [114, 90, 35, null], "600 K": [14, 74, 69, null], "900 K": [1, 29, 97, null]}, "seebeck_coefficient_with_scattering_by_density_of_states_microvolt_per_K": {"300 K": [156, 52, -2, null], "600 K": [103, 79, 7, null], "900 K": [77, 69, 22, null]}, "seebeck_coefficient_by_axis_microvolt_per_K": {"a": {"300 K": [124, 90, 35, null], "600 K": [34, 83, 69, null], "900 K": [25, 48, 98, null]}, "c": {"300 K": [21, 95, 35, null], "600 K": [-120, 3, 69, null], "900 K": [-142, -96, 87, null]}}, "conductivity_over_relaxation_time_1e18_per_ohm_m_s": {"300 K": [0.42, 2.0, 13, null], "600 K": [2.2, 2.8, 12, null], "900 K": [5.2, 5.4, 13, null]}, "conductivity_over_relaxation_time_by_axis_1e18_per_ohm_m_s": {"a": {"300 K": [0.56, 2.7, 17, null], "600 K": [2.9, 3.7, 17, null], "900 K": [6.7, 7.1, 17, null]}, "c": {"300 K": [0.13, 0.56, 4.1, null], "600 K": [0.85, 0.91, 4.0, null], "900 K": [2.2, 2.1, 4.0, null]}}, "undoped_seebeck_coefficient_microvolt_per_K": {"300 K": 44, "600 K": 5, "900 K": -2}, "undoped_seebeck_coefficient_with_scattering_by_density_of_states_microvolt_per_K": {"300 K": 184, "600 K": 106, "900 K": 78}, "undoped_seebeck_coefficient_by_axis_microvolt_per_K": {"a": {"300 K": 63, "600 K": 26, "900 K": 22}, "c": {"300 K": -108, "600 K": -135, "900 K": -148}}, "undoped_conductivity_over_relaxation_time_1e18_per_ohm_m_s": {"300 K": 0.32, "600 K": 2.2, "900 K": 5.1}, "undoped_conductivity_over_relaxation_time_by_axis_1e18_per_ohm_m_s": {"a": {"300 K": 0.43, "600 K": 2.9, "900 K": 6.6}, "c": {"300 K": 0.11, "600 K": 0.85, "900 K": 2.2}}, "undoped_carriers_of_each_sign_per_cm3": {"300 K": 1.1e+18, "600 K": 9.1e+18, "900 K": 2.5e+19}, "fermi_level_below_the_valence_band_top_eV": {"300 K": [0.01, 0.1, 0.38, null], "600 K": [0.07, 0.11, 0.37, null], "900 K": [0.14, 0.16, 0.35, null]}, "conductivity_mass_in_electron_masses": {"300 K": [0.13, 0.14, 0.23, null], "600 K": [0.15, 0.16, 0.23, null], "900 K": [0.19, 0.19, 0.23, null]}, "seebeck_mass_in_electron_masses": {"300 K": [0.14, 0.15, 0.25, null], "600 K": [0.16, 0.16, 0.26, null], "900 K": [0.19, 0.19, 0.27, null]}, "highest_power_factor_over_relaxation_time_1e10_W_per_m_K2_s": {"300 K": 2.1, "600 K": 7.8, "900 K": 16}, "doping_at_that_power_factor_per_cm3": {"300 K": 2e+20, "600 K": 2e+20, "900 K": 2e+20}, "seebeck_coefficient_at_that_power_factor_microvolt_per_K": {"300 K": 32, "600 K": 60, "900 K": 84}, "with_a_coefficient_of_at_least_100_microvolt_per_K": {"highest_power_factor_over_relaxation_time_1e10_W_per_m_K2_s": {"300 K": 1.7}, "doping_at_that_power_factor_per_cm3": {"300 K": 7e+18}, "seebeck_coefficient_at_that_power_factor_microvolt_per_K": {"300 K": 109}}, "gap_of_these_bands_eV": 0.11}, "structure": {"cell": {"a": 4.432, "c": 8.241}, "sites": [["Ca", "2a", 0, 0, 0], ["Cu", "2c", "1/3", "2/3", 0.25], ["Sb", "2d", "1/3", "2/3", 0.75]], "relaxed_in": "r²SCAN", "starting_structure": "a measured one from the Crystallography Open Database"}, "ground_state": {"method": "r²SCAN", "program": "dft", "energy_above_hull_meV_per_atom": 0, "magnetic_order": "none"}, "notes_on_the_results": {"notes": ["The bands are r²SCAN's, corrected by a fit to HSE06's own levels at 47 k-points. Near the edges the fit misses a point that is left out of it by about 5 meV, on average.", "The bands have a gap of 0.11 eV, against an overlap of 0.15 eV in r²SCAN with spin–orbit coupling. A narrow gap or an overlap can change much with the method, and these results with it. HSE06 was made self-consistent on a thin k-mesh, which can widen a narrow gap by about 0.05 eV.", "Within 0.3 eV of their top, the valence bands have maxima at Γ (one valley).", "If the real crystal has a gap, even HSE06 may leave it too narrow or closed, since the structure was relaxed without one, which can move the bonds that set it.", "The undoped crystal's own electrons and holes change the coefficient by 10 μV/K or more up to 10¹⁸ per cm³ at 300 K, up to 10¹⁹ at 600 K and up to 10¹⁹ at 900 K, and the second set's often at heavier doping and lower temperature too. Those values hang on the gap, and on giving electrons and holes the same relaxation time.", "The undoped values hang on the gap, and the coefficient above all on the assumption that electrons and holes have the same relaxation time. At 900 K the two sets disagree even in its sign, so the bands alone don't settle it.", "A null Seebeck coefficient at one doping is where the Fermi level would lie over 0.5 eV beyond the gap, which wasn't calculated.", "The highest power factor is sought among the dopings of 10¹⁷ to 10²¹ per cm³ that give the coefficient the carriers' own sign, and leave the Fermi level within 0.5 eV of the gap. At 300, 600 and 900 K it is still rising at one of those limits. At 300, 600 and 900 K its coefficient is under 100 μV/K in size, so the carriers' own conduction of heat would leave a poor thermoelectric.", "The remaining notes are on the crystal's structure and ground state.", "The ground state's bands, in r²SCAN, touch or overlap only slightly, and that functional can close a real gap.", "Spin–orbit coupling takes the ground state's density of states at the Fermi level from 0.02 to 0.06 per eV per atom."]}, "run_times": {"this_property": ["r²SCAN+SOC single point with band energies, 7 runs (6 atoms, 500 k-points): from 12 s (bands at 8 k-points) to 33 s (bands at 139 k-points) on 16 vCPUs (AMD EPYC), summing to 2.5 min.", "Gaussian-process model of a hybrid's correction to the bands, 3 runs: 1 to 2 s each on 4 vCPUs (Intel Xeon), summing to 5 s.", "HSE06+SOC single point with band energies, 2 runs (6 atoms, 32 k-points, light settings): 58 s (bands at 17 k-points) and 62 s (bands at 22 k-points) on 16 vCPUs (AMD EPYC).", "BoltzTraP2, band interpolation and Boltzmann transport (6 atoms, 6 bands, 283 irreducible k-points): 25 s on 4 vCPUs (Intel Xeon).", "BoltzTraP2, band interpolation and search for valleys (6 atoms, 6 bands, 283 irreducible k-points): 20 s on 4 vCPUs (Intel Xeon).", "Together these used 75 vCPU-minutes."]}}